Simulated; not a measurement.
{"series": "A radical breaks one of a surface atom's bonds (the etchant: H; the surface: Ge(110), with one H on each top Ge atom; the site: 1; the atom's end groups: H₂; the atom's bonds to the solid: 2; the atom that the radical attacks: the reacting one; the earlier steps: 1 × H₂; the kind of bond: one to the solid)", "what_changes": "the bond", "about": "These values are gathered from the members' own records, and the series may have further members that aren't given here. A pair of members is compared in the methods that have both. The methods disagree on it if two put it in opposite orders, each by more than any stated margin, and it's otherwise too close to tell if one is within that margin. Signs are counted likewise. A percentage is null where the mean size is within the margin. Agreement between methods doesn't show that they're right.", "quantities": [{"quantity": "the largest rise on the whole way from the reactants to the products, any desorption included, in eV", "methods_and_checks": [{"for": ["to *Ge (a back bond)"], "about": "Plane-wave PAW DFT on slabs in the DFT code, with no zero-point terms. A learned potential proposed the structures, r²SCAN+rVV10 converged them, and any other method is a single point on those. For five abstractions of H from silanes and germane by H or Br atoms in the gas, whose measured activation energies are 0.03 to 0.22 eV, r²SCAN+rVV10 and HSE06-D3(BJ) gave no barrier, and CCSD(T) on r²SCAN+rVV10's paths was 67% too low, so all missed our mark. The highest step of one atom's removal didn't predict the measured activation energies of eight whole etches of Si and SiO₂, and missed our mark. Three of those, all by halogens or their atoms, had a stage for which no path to a stable product was found, and the other five were off by 0.8 eV on average (about 80%). RPBE has no dispersion term, so can put a state that dispersion binds, as it does a large adsorbed molecule, far too high. The methods' agreement is therefore also counted without it."}, {"for": ["to *GeH (a chain bond)"], "about": "Plane-wave PAW DFT on slabs in the DFT code, with no zero-point terms. A learned potential proposed the structures, r²SCAN+rVV10 converged them, and any other method is a single point on those. For five abstractions of H from silanes and germane by H or Br atoms in the gas, whose measured activation energies are 0.03 to 0.22 eV, r²SCAN+rVV10 and HSE06-D3(BJ) gave no barrier, and CCSD(T) on r²SCAN+rVV10's paths was 67% too low, so all missed our mark. The highest step of one atom's removal didn't predict the measured activation energies of eight whole etches of Si and SiO₂, and missed our mark. Three of those, all by halogens or their atoms, had a stage for which no path to a stable product was found, and the other five were off by 0.8 eV on average (about 80%). RPBE has no dispersion term, so can put a state that dispersion binds, as it does a large adsorbed molecule, far too high. The methods' agreement is therefore also counted without it. A value “on a cluster” is a hybrid's on the slab, corrected to the named method on a cluster that is cut from it, and so isn't independent of that hybrid's."}], "members": [{"member": "to *Ge (a back bond)", "note": "No saddle was found. Its own record lists a doubt. Earlier steps pressed their atoms into a tight place, and the value includes the relief of any strain there.", "r²SCAN+rVV10": 0.0}, {"member": "to *GeH (a chain bond)", "note": "No saddle was found. Its own record lists a doubt. A search for the etchant's first reaction there has a record of its own. Earlier steps pressed their atoms into a tight place, and the value includes the relief of any strain there. Its path was found by leading the etchant in along one line, and a free one may react elsewhere first.", "r²SCAN+rVV10": 0.0}]}, {"quantity": "the reaction energy, in eV", "methods_and_checks": [{"for": ["to *Ge (a back bond)"], "about": "Plane-wave PAW DFT on slabs in the DFT code, with no zero-point terms. A learned potential proposed the structures, r²SCAN+rVV10 converged them, and any other method is a single point on those. For five abstractions of H from silanes and germane by H or Br atoms in the gas, whose measured activation energies are 0.03 to 0.22 eV, r²SCAN+rVV10 and HSE06-D3(BJ) gave no barrier, and CCSD(T) on r²SCAN+rVV10's paths was 67% too low, so all missed our mark. The highest step of one atom's removal didn't predict the measured activation energies of eight whole etches of Si and SiO₂, and missed our mark. Three of those, all by halogens or their atoms, had a stage for which no path to a stable product was found, and the other five were off by 0.8 eV on average (about 80%). RPBE has no dispersion term, so can put a state that dispersion binds, as it does a large adsorbed molecule, far too high. The methods' agreement is therefore also counted without it."}, {"for": ["to *GeH (a chain bond)"], "about": "Plane-wave PAW DFT on slabs in the DFT code, with no zero-point terms. A learned potential proposed the structures, r²SCAN+rVV10 converged them, and any other method is a single point on those. For five abstractions of H from silanes and germane by H or Br atoms in the gas, whose measured activation energies are 0.03 to 0.22 eV, r²SCAN+rVV10 and HSE06-D3(BJ) gave no barrier, and CCSD(T) on r²SCAN+rVV10's paths was 67% too low, so all missed our mark. The highest step of one atom's removal didn't predict the measured activation energies of eight whole etches of Si and SiO₂, and missed our mark. Three of those, all by halogens or their atoms, had a stage for which no path to a stable product was found, and the other five were off by 0.8 eV on average (about 80%). RPBE has no dispersion term, so can put a state that dispersion binds, as it does a large adsorbed molecule, far too high. The methods' agreement is therefore also counted without it. A value “on a cluster” is a hybrid's on the slab, corrected to the named method on a cluster that is cut from it, and so isn't independent of that hybrid's."}], "members": [{"member": "to *Ge (a back bond)", "note": "Its own record lists a doubt. Earlier steps pressed their atoms into a tight place, and the value includes the relief of any strain there.", "r²SCAN+rVV10": -1.46, "HSE06-D3(BJ)": -1.33, "rev-vdW-DF2": -1.63, "RPBE": -1.64}, {"member": "to *GeH (a chain bond)", "note": "Its own record lists a doubt. A search for the etchant's first reaction there has a record of its own. Earlier steps pressed their atoms into a tight place, and the value includes the relief of any strain there.", "r²SCAN+rVV10": -0.96, "CCSD(T) on a cluster": -0.9, "HSE06-D3(BJ)": -0.9, "rev-vdW-DF2": -1.05, "RPBE": -0.77, "ωB97M-V on a cluster": -0.98}], "agreement": {"margin": 0.03, "all methods but RPBE and CCSD(T) on a cluster and ωB97M-V on a cluster": {"on_each_member's_sign": {"agree": 2, "disagree": 0}, "on_each_pair's_order": {"agree": 1, "disagree": 0}}, "all methods": {"on_each_member's_sign": {"agree": 2, "disagree": 0}, "on_each_pair's_order": {"agree": 1, "disagree": 0}}, "HSE06-D3(BJ) against r²SCAN+rVV10": {"on_each_member's_sign": {"agree": 2, "disagree": 0}, "on_each_pair's_order": {"agree": 1, "disagree": 0}, "mean_difference": 0.095, "mean_absolute_difference_as_percent_of_the_mean_size": 7.9, "mean_absolute_difference_in_changes_between_members_as_percent_of_their_mean_size": 14.0}, "rev-vdW-DF2 against r²SCAN+rVV10": {"on_each_member's_sign": {"agree": 2, "disagree": 0}, "on_each_pair's_order": {"agree": 1, "disagree": 0}, "mean_difference": -0.13, "mean_absolute_difference_as_percent_of_the_mean_size": 10.7, "mean_absolute_difference_in_changes_between_members_as_percent_of_their_mean_size": 16.0}, "RPBE against r²SCAN+rVV10": {"on_each_member's_sign": {"agree": 2, "disagree": 0}, "on_each_pair's_order": {"agree": 1, "disagree": 0}, "mean_difference": 0.005, "mean_absolute_difference_as_percent_of_the_mean_size": 15.3, "mean_absolute_difference_in_changes_between_members_as_percent_of_their_mean_size": 74.0}}}]}